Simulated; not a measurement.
{"formula": "RbNbOBr2Cl2", "space_group": "C2", "property": "relaxed structure and formation energy", "method": {"name": "r²SCAN+rVV10", "program": "dft"}, "notes": ["A learned potential took the relaxation's first steps, and DFT finished it. No distortion of lower symmetry was looked for, except any that an order of spins or orbitals brings, so the crystal may be unstable against one.", "The hull is built from a list of measured and predicted phases of these elements, in the same method. Most of those were relaxed by a learned potential and then loosely by DFT, which in a few left the potential's cell as it was.", "In our tests the cohesive energies of 22 transition metals missed by 0.4 eV per atom on average, and a compound carries its elements' errors in proportion.", "Our list of phases has no other structure of this formula, so none was compared.", "The gap of a halide in r²SCAN+rVV10 is typically 25 to 35% too narrow, by our tests."], "values": {"formation_energy_eV_per_atom": -1.916, "energy_above_hull_meV_per_atom": 3, "cohesive_energy_eV_per_atom": 4.21, "band_gap_eV": 2.25, "gap_is_direct": false, "least_direct_gap_eV": 2.37, "density_g_per_cm3": 3.84, "volume_Å3_per_atom": 26.28, "magnetic_order": "none", "dimensions_of_bonding": 3, "is_polar": true, "nearest_neighbours_Å": {"Nb–O": 1.75, "Nb–Cl": 2.39, "Nb–Br": 2.56, "Rb–Cl": 3.31}, "neighbours": {"Rb": "4 Cl (2 at 3.31 and 2 at 3.34 Å), 6 Br (2 at 3.47, 2 at 3.50 and 2 at 4.04 Å) and 2 Rb at 4.02 Å", "Nb": "2 O at 1.75 and 2.27 Å, 2 Cl at 2.39 Å and 2 Br at 2.56 Å [NbO₂Cl₂Br₂ octahedron, uneven bonds, angles 83 to 97°]", "O": "2 Nb at 1.75 and 2.27 Å (180° apart)", "Br": "1 Nb at 2.56 Å and 3 Rb (1 at 3.47, 1 at 3.50 and 1 at 4.04 Å)", "Cl": "1 Nb at 2.39 Å and 2 Rb at 3.31 and 3.34 Å"}, "shortest_distances_of_other_pairs_Å": {"Rb–O": 3.87}, "lowest_mixture_of_other_formulas": [{"formula": "Rb2Nb3O5Cl7", "space_group": "C2/c", "share_of_atoms": 0.486, "formation_energy_eV_per_atom": -2.375, "structure_is_from": "the Materials Project"}, {"formula": "RbNbBr6", "space_group": "C2/c", "share_of_atoms": 0.343, "formation_energy_eV_per_atom": -1.293, "structure_is_by_analogy": true}, {"formula": "RbNbCl6", "space_group": "C2/c", "share_of_atoms": 0.114, "formation_energy_eV_per_atom": -1.826, "structure_is_from": "the Materials Project"}, {"formula": "RbBr", "space_group": "Pm-3m", "share_of_atoms": 0.057, "formation_energy_eV_per_atom": -1.985, "structure_is_from": "the Materials Project"}], "energy_above_that_mixture_meV_per_atom": 3}, "structure": {"cell": {"a": 12.51, "b": 4.024, "c": 7.73, "beta": 109.05}, "sites": [["Rb", "2a", 0, 0, 0], ["Nb", "2b", 0, 0.4329, 0.5], ["O", "2b", 0, 0.9969, 0.5], ["Br", "4c", 0.1583, 0.5062, 0.8062], ["Cl", "4c", 0.1351, 0.5052, 0.3449]], "relaxed_in": "r²SCAN+rVV10", "before_relaxation": {"source": "a calculated one from the Open Quantum Materials Database", "space_group": "C2", "cell": {"a": 13.516, "b": 4.111, "c": 7.745, "beta": 109.65}, "sites": [["Rb", "2a", 0, 0, 0], ["Nb", "2b", 0, 0.4322, 0.5], ["O", "2b", 0, 0.9986, 0.5], ["Br", "4c", 0.1493, 0.5056, 0.8099], ["Cl", "4c", 0.1261, 0.5043, 0.3454]]}}, "notes_on_the_results": {"notes": ["Through its 2 O, 2 Br and 2 Cl, Nb shares corners with 2 Nb (Nb–O–Nb 180°). That count leaves out Rb.", "The crystal's strongest bonds, judged by their lengths, formed layers before its relaxation, and now form a three-dimensional network. A bond that joins them, Rb–Br, has shortened from 4.47 to 4.04 Å.", "The formation energy is relative to bcc Rb, bcc Nb, O₂ molecules, solid Br₂ and Cl₂ molecules.", "The RbBr in the mixture lies 3 meV per atom below its usual form, which is in space group Fm-3m (COD 9009737).", "No moments survive from a start with parallel spins.", "The band gap is indirect, from the zone-boundary point k = (1, 0, −0.5) to the zone-boundary point k = (1, 0, 0). The least direct gap lies at a point near k = (0.34, 0, 0). Here k is in the reciprocal axes of the conventional cell."], "on_the_method": {"known_error": "On compounds with a large volume per atom in our tests, it missed measured formation enthalpies by 0.06 eV per atom and volumes by 1.7% on average. Its competing phases and elements may have used any of our builds. Put on one zero, their energies agreed within 0.13 meV per atom in nine of ten, but about one magnetic run in fifty ended in another state."}}, "run_times": {"relaxation_and_ground_state": ["The learned potential PET-MAD, first guess at the structure, which DFT may not use (7 atoms): 10 s on 4 vCPUs (Intel Xeon).", "r²SCAN+rVV10 single point (7 atoms, 60 k-points, spin-polarised): 13 s on 4 vCPUs (Intel Xeon).", "r²SCAN+rVV10 relaxation (7 atoms, 60 k-points, 8 steps): 20 s on 4 vCPUs (Intel Xeon).", "r²SCAN+rVV10 relaxation (7 atoms, 225 k-points, 2 steps): 12 s on 16 vCPUs (AMD EPYC).", "r²SCAN+rVV10 single point with band energies, 3 runs (7 atoms, 60 k-points): from 8 s (bands at 20 k-points) to 15 s (bands at 88 k-points) on 4 vCPUs (AMD EPYC), summing to 33 s.", "Together these used 8.3 vCPU-minutes."]}}